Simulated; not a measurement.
{"material": "amorphous Mo₅₈N₂₄Si₁₂B₆", "nominal_atomic_percent": {"B": 6.0, "Mo": 58.0, "N": 24.0, "Si": 12.0}, "how_its_cells_were_made": "The learned potential PET-MAD-S 1.6 cooled 6 melts of about 100 atoms (starting temperature 3400 to 3700 K) at 94 to 100 K/ps, with its pressure corrected to DFT's, to 45% of their starting temperature, and then to 300 K in a few ps. VASP, in r²SCAN at one k-point, without spin, then relaxed each glass's atoms and volume at 0 K. Springs keep nitrogen atoms from pairing while a cell is hot, so a real melt might lose that nitrogen as gas. So fast a quench leaves more disorder than a real glass has, and the composition may really crystallise or unmix. A quench can leave far fewer Si–N bonds than a sputtered film has.", "cell": "Number 1 of 6. One cell's values scatter about the glass's.", "atoms_in_the_cell": {"B": 6, "Mo": 58, "N": 24, "Si": 12}, "structure": {"method": "A learned potential's quench, relaxed in r²SCAN by VASP.", "cubic_cell_side_angstrom": 10.918, "positions_angstrom": {"B": [[9.67, 2.56, 2.4], [0.39, 0.06, 0.71], [10.33, 9.27, 5.62], [10.11, 2.38, 4.13], [9.51, 8.0, 6.61], [6.21, 8.54, 9.38]], "Mo": [[2.88, 7.09, 1.1], [7.94, 5.07, 9.74], [5.91, 6.89, 3.26], [3.3, 1.34, 5.7], [5.72, 5.91, 6.27], [4.41, 7.68, 8.06], [1.93, 8.38, 9.0], [5.4, 3.76, 2.46], [5.39, 1.03, 0.68], [4.51, 8.82, 2.69], [6.16, 9.77, 7.54], [0.87, 7.76, 6.24], [3.02, 5.33, 3.51], [9.78, 7.15, 4.4], [10.01, 9.76, 3.5], [5.26, 6.97, 10.73], [10.88, 2.31, 0.42], [4.08, 3.35, 8.05], [9.6, 4.57, 4.13], [10.7, 9.8, 7.87], [1.1, 3.17, 5.42], [5.39, 3.92, 10.58], [0.24, 4.76, 10.05], [8.18, 1.41, 3.61], [3.51, 7.45, 5.31], [4.46, 9.79, 9.91], [1.64, 10.09, 5.52], [6.5, 1.48, 5.93], [10.31, 0.66, 5.64], [4.74, 9.97, 5.3], [8.48, 5.84, 6.85], [10.67, 9.03, 10.71], [4.7, 3.68, 5.24], [2.21, 5.44, 7.03], [7.84, 2.42, 1.04], [1.76, 0.31, 9.62], [6.85, 3.52, 8.04], [8.36, 0.94, 7.74], [4.99, 0.96, 3.39], [9.0, 10.87, 1.29], [7.21, 9.69, 3.31], [2.5, 1.56, 1.24], [0.51, 6.02, 2.07], [10.49, 6.82, 8.4], [2.95, 4.2, 1.24], [7.35, 7.82, 5.68], [3.02, 5.47, 9.74], [9.9, 0.55, 9.75], [2.35, 9.7, 0.87], [9.13, 2.93, 6.22], [9.39, 4.53, 1.09], [0.41, 0.86, 2.96], [6.73, 9.06, 0.66], [8.85, 7.76, 1.9], [0.42, 1.92, 7.97], [8.43, 8.65, 8.93], [1.78, 8.26, 3.42], [0.76, 3.56, 2.8]], "N": [[1.41, 6.23, 8.9], [10.8, 8.02, 2.73], [1.5, 8.11, 0.04], [7.43, 0.77, 10.78], [4.67, 5.85, 4.54], [5.77, 10.35, 1.95], [2.88, 3.64, 6.41], [7.72, 7.75, 3.71], [1.27, 1.23, 6.23], [8.69, 8.96, 0.07], [3.51, 0.32, 0.0], [6.51, 0.17, 4.55], [5.5, 2.33, 9.27], [6.84, 7.05, 1.28], [1.7, 5.58, 0.45], [2.51, 1.97, 8.63], [4.82, 2.11, 6.63], [4.34, 2.74, 0.95], [9.29, 5.89, 2.59], [6.44, 1.99, 2.33], [5.37, 8.12, 6.28], [4.24, 8.62, 0.68], [8.44, 6.69, 8.78], [2.61, 7.44, 7.15]], "Si": [[0.92, 5.72, 4.74], [3.42, 10.19, 7.62], [3.04, 2.66, 3.55], [10.71, 4.48, 7.33], [2.07, 3.05, 9.92], [6.34, 0.76, 9.25], [5.44, 5.53, 8.68], [8.47, 9.88, 6.36], [2.77, 10.68, 3.35], [6.91, 5.22, 1.16], [7.18, 4.01, 5.21], [9.25, 3.03, 9.22]]}}, "density": {"method": "The volume that VASP's r²SCAN gave after the learned potential's quench.", "known_error": "Against 31 measured amorphous metals it was 3% high on average, and its root-mean-square error in a change was 9%.", "g_per_cm3": 8.04}, "resistivity": {"method": "Calculated by the Kubo–Greenwood formula, in r²SCAN without spin, by our plane-wave PAW DFT code, at 500 eV on a shifted 3×3×3 mesh. The formula's delta function is broadened to a half-width of 0.1 eV at 1/e of its height. The conductivity is averaged over the axes. The structure is VASP's relaxed one, with no thermal motion, so the temperature enters only by the Fermi function. Spin–orbit coupling, localisation beyond the cell, and a real sample's impurities, voids and surfaces are left out.", "known_error": "It narrowly missed our bar on 93 measured amorphous metals with under 40% of Mn, Fe and Co. It was about 10% low on average, and the root-mean-square error of the logarithm was 26% (32% among films), against 53% for one constant. By a split made afterwards, the 71 that are based on transition metals give 21% against 28%, with 83% of clearly different pairs in the right order, where our bar is 85%. All ten that measure over 300 µΩ cm came out at 0.4 to 0.7 of that. Only one of the 93 held nitrogen, and none was a boride or phosphide of an early transition metal.", "cautions": ["Some of these results are doubtful; see the notes after them."], "at_300_k_microohm_cm": 231.0, "at_other_broadenings_microohm_cm": {"0.05 eV": 261.0, "0.2 eV": 197.0, "0.4 eV": 174.0}, "notes_on_the_results": {"cautions": ["In this cell, the program found no broadening at which the conductivity is level at 300 K.", "The ten checked alloys that were calculated at over 200 µΩ cm came out at 0.5 to 1.4 of their measured values, and mostly too low."]}}, "density_of_states": {"method": "Our sums over the same levels, in r²SCAN without spin, by our plane-wave PAW DFT code, each broadened by exp(−x²/s²) with s = 0.15 eV, and counting both spins.", "known_error": "It wasn't checked against measurements. A measured Sommerfeld coefficient is larger than the bare one, by the electrons' coupling to vibrations and spins.", "at_the_fermi_level_per_ev_and_atom": 0.47}, "run_times": ["r²SCAN ground state and Kubo–Greenwood sums in our DFT code (100 atoms): 168 s on 16 vCPUs (AMD EPYC)."]}